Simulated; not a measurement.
{"formula": "Zr4Ti2Sn3C3", "space_group": "C2/c", "property": "plasma frequency and Fermi velocity", "method": {"name": "r²SCAN", "program": "The DFT code and BoltzTraP2 26.3.1", "known_error": "In our tests on 28 metals, its plasma frequencies missed the measured ones by 13% in the median and were mostly too high, most of all in the magnets Fe and FeSn, at 1.7 and 2.6 times the measured."}, "notes": ["The sums over the Fermi surface are at 300 K, without spin–orbit coupling. The plasma frequency is Drude's, unscreened. All electrons are taken to have one mean free path λ, which isn't calculated. Correlations that make electrons heavier are left out."], "caution": "Some of these results are doubtful; see the notes after them.", "structure": {"cell": {"a": 9.951, "b": 5.743, "c": 14.688, "beta": 103.01}, "sites": [["Zr", "8f", 0.1124, 0.0821, 0.0867], ["Zr", "8f", 0.2205, 0.0836, 0.4132], ["Ti", "8f", 0.0579, 0.4165, 0.9224], ["Sn", "4e", 0, 0.895, 0.25], ["Sn", "8f", 0.1558, 0.4278, 0.2496], ["C", "4c", 0.25, 0.25, 0], ["C", "8f", 0.0805, 0.2586, 0.5]], "relaxed_in": "r²SCAN", "starting_structure": "a calculated one from the Open Quantum Materials Database"}, "values": {"plasma_frequency_eV": 3.65, "rms_fermi_velocity_1e5_m_per_s": 4.78, "resistivity_times_mean_free_path_1e-16_ohm_m2": 18.9, "lowest_plasma_frequency_eV": 2.87, "highest_plasma_frequency_eV": 3.99, "resistivity_times_mean_free_path_along_best_axis_1e-16_ohm_m2": 15.9, "resistivity_times_mean_free_path_along_worst_axis_1e-16_ohm_m2": 29.8}, "ground_state": {"method": "r²SCAN", "program": "dft", "energy_above_hull_meV_per_atom": 24, "magnetic_order": "none"}, "notes_on_the_results": {"notes": ["The plasma frequency is 3.99 eV along b, 3.97 at 3° from a and 2.87 at 3° from the normal to the ab plane, with a root mean square of 3.65. On their own k-mesh, these sums have 0.38 states per eV and atom at the Fermi level.", "The resistivity times λ is 15.9 × 10⁻¹⁶ Ω m² at 3° from a, 16.1 along b and 29.8 at 3° from the normal to the ab plane, with a harmonic mean of 18.9.", "These figures aren't quite converged: between the two densest k-meshes that were used, the lowest, the middle and the highest plasma frequency differ by 0.11, 0.11 and 0.11 eV, and their root mean square by 3%.", "A check of the slopes at some points suggests that the interpolation makes the plasma frequency about 3% too low."]}, "run_times": {"this_property": ["r²SCAN single point with band energies, 24 runs (24 atoms, 120 k-points): from 22 s (bands at 57 k-points) to 4.5 min (bands at 944 k-points) on 16 vCPUs, summing to 38 min.", "BoltzTraP2, band interpolation and Boltzmann transport, 4 runs (24 atoms, 9 bands): from 3 s (57 irreducible k-points) to 10 s (1,116 irreducible k-points) on 4 vCPUs (Intel Xeon), summing to 24 s.", "BoltzTraP2, band interpolation and Boltzmann transport, 2 runs (24 atoms, 9 bands): 32 s (3,383 irreducible k-points) and 3.9 min (9,434 irreducible k-points) on 32 vCPUs (AMD EPYC).", "Together these used 12 vCPU-hours."]}}